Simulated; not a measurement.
{"formula": "BaAgZn2", "space_group": "R3m", "property": "relaxed structure and formation energy", "method": {"name": "r²SCAN", "program": "dft", "known_error": "On alloys and other crystals with few anions or none in our tests, it missed measured formation enthalpies by 0.05 eV per atom and volumes by 1.5% on average. Its competing phases and elements may have used any of our builds. Put on one zero, their energies agreed within 0.13 meV per atom in nine of ten, but about one magnetic run in fifty ended in another state."}, "notes": ["A learned potential took the relaxation's first steps, and DFT finished it. No distortion of lower symmetry was looked for, except any that an order of spins or orbitals brings, so the crystal may be unstable against one.", "The hull is built from a list of measured and predicted phases of these elements, in the same method. Most of those were relaxed by a learned potential and then loosely by DFT, which in a few left the potential's cell as it was.", "In our tests the cohesive energies of 22 transition metals missed by 0.4 eV per atom on average, and a compound carries its elements' errors in proportion.", "The states at the Fermi level are averaged over about 0.1 eV.", "A label such as Zn1 counts that element's sites, in the structure's order.", "The formation energy is relative to bcc Ba, fcc Ag and hcp Zn.", "Our list of phases has no other structure of this formula, so none was compared."], "values": {"formation_energy_eV_per_atom": -0.214, "energy_above_hull_meV_per_atom": 55, "cohesive_energy_eV_per_atom": 2.18, "band_gap_eV": 0.0, "states_at_fermi_level_per_eV_per_atom": 0.52, "unenhanced_sommerfeld_coefficient_mJ_per_K2_per_mol_of_atoms": 1.22, "density_g_per_cm3": 6.09, "volume_Å3_per_atom": 25.61, "magnetic_order": "none", "dimensions_of_bonding": 3, "is_polar": true, "nearest_neighbours_Å": {"Zn–Zn": 2.63, "Ag–Zn": 2.66, "Ba–Ag": 3.34}, "neighbours": {"Ba": "4 Ag (1 at 3.34 and 3 at 3.59 Å) and 10 Zn at 3.35 to 3.98 Å", "Ag": "6 Zn (3 at 2.66 and 3 at 2.75 Å) and 4 Ba (1 at 3.34 and 3 at 3.59 Å)", "Zn1": "3 Zn at 2.63 Å, 3 Ag at 2.66 Å and 6 Ba (3 at 3.83 and 3 at 3.98 Å)", "Zn2": "3 Zn at 2.63 Å, 3 Ag at 2.75 Å and 4 Ba (1 at 3.35 and 3 at 3.58 Å)"}, "lowest_mixture_of_other_formulas": [{"formula": "BaZn5", "space_group": "Cmcm", "share_of_atoms": 0.6, "formation_energy_eV_per_atom": -0.26, "structure_is_from": "the Materials Project"}, {"formula": "BaAg2", "space_group": "P6/mmm", "share_of_atoms": 0.3, "formation_energy_eV_per_atom": -0.291, "structure_is_from": "the Materials Project"}, {"formula": "BaAg", "space_group": "Pnma", "share_of_atoms": 0.1, "formation_energy_eV_per_atom": -0.267, "structure_is_from": "the Materials Project"}], "energy_above_that_mixture_meV_per_atom": 55}, "structure": {"cell": {"a": 4.511, "c": 17.442}, "sites": [["Ba", "3a", 0, 0, 0], ["Ag", "3a", 0, 0, 0.1915], ["Zn", "3a", 0, 0, 0.494], ["Zn", "3a", 0, 0, 0.8077]], "relaxed_in": "r²SCAN", "before_relaxation": {"source": "a calculated one from the Alexandria database", "space_group": "R3m", "cell": {"a": 4.568, "c": 17.536}, "sites": [["Ba", "3a", 0, 0, 0], ["Ag", "3a", 0, 0, 0.1942], ["Zn", "3a", 0, 0, 0.4976], ["Zn", "3a", 0, 0, 0.8056]]}}, "notes_on_the_results": {"notes": ["The BaAg₂ in the mixture lies 7 meV per atom below a measured form, which is in space group Imma (COD 2009180).", "No lower state came from starting with parallel spins."]}, "run_times": {"relaxation_and_ground_state": ["The learned potential PET-MAD, first guess at the structure, which DFT may not use (4 atoms): 8 s on 4 vCPUs (Intel Xeon).", "r²SCAN single point, 4 runs (4 atoms): from 9 s to 19 s (both of those: 320 k-points, spin-polarised, light settings) on 4 vCPUs, summing to 51 s.", "r²SCAN relaxation (4 atoms, 500 k-points, 4 steps): 23 s on 4 vCPUs (Intel Xeon).", "r²SCAN relaxation (4 atoms, 2,646 k-points, 6 steps): 23 s on 16 vCPUs (Intel Xeon).", "r²SCAN single point with band energies (4 atoms, 500 k-points, bands at 278 k-points): 24 s on 4 vCPUs (Intel Xeon).", "Together these used 13 vCPU-minutes."]}}